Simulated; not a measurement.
{"reaction": "AlCl(NH2)2 → Al(NH2)2 + Cl", "what": "Loss of Cl from diamidochloroaluminium as a radical, in the gas", "ligands": {"NH2": "amido"}, "about": "Each species is calculated as one uncharged molecule in vacuum, in its lowest form found, whatever its form in a real solid, liquid or vapour. Molecules are chosen to fill series, and some have never been made.", "series": ["Loss of Cl from MCl(NH2)2 as a radical, in the gas", "Loss of X from Al(NH2)2X as a radical, in the gas", "Loss of Cl from AlClZ2 as a radical, in the gas", "Loss of Cl from AlClₙ(NH2)₃₋ₙ as a radical, in the gas"], "method": {"program": "The DFT code, in Gaussian basis sets, with all electrons and scalar relativity (X2C).", "structures": "Shapes, conformers and spins were searched with the learned potential OrbMol-v2. The lowest few of each spin were then relaxed in PBE0-D3(BJ), which also gave the harmonic vibrations. That used x2c-TZVPPall on C and H, and the energies' basis on other atoms.", "energies": "Single points on those structures, each with a search for lower electronic states, in x2c-TZVPPall (quadruple zeta from K on) with added diffuse functions, and with no counterpoise correction. Open shells are unrestricted, and so is a singlet where that lowers it. Each species has the spin that is lowest in ωB97M-V, which is the main method. ωB97M(2) is a double hybrid.", "CCSD(T)": "On restricted Hartree–Fock orbitals, in x2c-TZVPPall, plus MP2's change on going to x2c-QZVPPall with added diffuse functions. Hf to Hg instead have cc-pwCVTZ-PP and cc-pwCVQZ-PP, with core potentials. The valence is correlated, with any shells just under it, and the rest is frozen. It isn't extrapolated to a complete basis.", "thermal_terms": "An ideal gas at 1 bar, of rigid rotors with PBE0-D3(BJ)'s unscaled harmonic vibrations. The entropy of modes under about 100 cm⁻¹ is damped by Grimme's formula. Only one conformer counts, so entropies and free energies of floppy molecules are rough. All the methods share these terms, and the spin–orbit shift.", "charges_and_bond_orders": "Intrinsic charges and spin populations come from the DFT code's own form of intrinsic atomic orbitals, and bond orders are Wiberg–Mayer indices in similar orbitals.", "spin_orbit_coupling": "Only degenerate radicals' first-order lowering is counted, from their PBE0 orbitals, or for a free atom from the DFT code's built-in PBE atom."}, "check_against_measurements": "This reaction counts as unchecked, as the check had too few cases like it. On 36 measured main-group bond enthalpies (nearly all to H, halogens or alkyls, and none of them to Ga or In), ωB97M-V is off by a mean of 10 kJ/mol (3.1%), and passes the marks that were set beforehand.", "check_of_the_search": "Of 139 random reactions that were searched again, with 2.5 times the effort and other random starts, 0 of 263 species and 2 of 32 saddles came out over 4 kJ/mol lower. The largest fall in a barrier was 41 kJ/mol (13%). The reaction enthalpies moved by a mean of 0.1 kJ/mol (0.04%). That leaves out 1 whose repeat hadn't ended.", "products_less_reactants": {"enthalpy_at_298_K_kJ_per_mol": {"ωB97M-V": 522.1, "PBE0-D3(BJ)": 497.8, "r²SCAN-D4": 502.3, "ωB97M(2)": 508.3, "CCSD(T)": 505.9}, "agreement": "The 5 values agree on its sign. They span 24 kJ/mol, or 5% of ωB97M-V's.", "its_parts_kJ_per_mol": {"ωB97M-V electronic energy": 530.2, "spin–orbit shift": -3.7, "PBE0-D3(BJ) zero-point energy": -7.9, "heating to 298 K": 3.5}, "PBE0-D3(BJ)_entropy_at_298_K_J_per_mol_K": 136, "ωB97M-V_Gibbs_energy_at_1_bar_kJ_per_mol": {"298 K": 482, "500 K": 454, "700 K": 426}, "D3(BJ)_dispersion's_part_of_PBE0's_value_kJ_per_mol": 4.0}, "the_broken_bond_in_PBE0-D3(BJ)": {"ligand": "Cl", "distances_Å": {"Al–Cl": 2.097}, "bond_order": 0.92, "relaxed_force_constant_N_per_m": 254, "ligand's_intrinsic_charge_e": -0.4, "ligand's_Bader_charge_e": -0.83, "electronic_energy_to_part_the_unrelaxed_fragments_kJ_per_mol": 507, "their_relaxation_afterwards_kJ_per_mol": {"the rest": -2, "the ligand": 0}}, "ceilings_on_the_rate": {"method": "A rough ceiling, as no path was searched: the equilibrium constant, times the rate at which the two products would rejoin if every collision of hard spheres 5 Å across did so, and at most kT/h. A barrier to rejoining, a change of spin or the need to line up makes the real rate lower, perhaps by powers of ten. It's the forward rate alone, in the high-pressure limit, so a small molecule at a reactor's pressure can be far slower, and a surface far faster. The rates aren't checked against measurements, and an error of 10 kJ/mol changes one 8-fold at 300 °C. The methods share their entropies, whose error can be tenfold too, and isn't in the spread.", "200 °C": {"log10_of_the_rate_per_s": {"ωB97M-V": -40.6, "PBE0-D3(BJ)": -37.9, "r²SCAN-D4": -38.4, "ωB97M(2)": -39.1, "CCSD(T)": -38.8}, "spread_across_methods_in_powers_of_ten": 2.7, "in_ωB97M-V": {"set_by": "the products' parting", "ΔH_kJ_per_mol": 522, "log10_of_the_prefactor_of_exp(−ΔH/RT)_per_s": 17.1}}, "300 °C": {"log10_of_the_rate_per_s": {"ωB97M-V": -30.6, "PBE0-D3(BJ)": -28.4, "r²SCAN-D4": -28.8, "ωB97M(2)": -29.3, "CCSD(T)": -29.1}, "spread_across_methods_in_powers_of_ten": 2.2, "in_ωB97M-V": {"set_by": "the products' parting", "ΔH_kJ_per_mol": 523, "log10_of_the_prefactor_of_exp(−ΔH/RT)_per_s": 17.0}}, "400 °C": {"log10_of_the_rate_per_s": {"ωB97M-V": -23.5, "PBE0-D3(BJ)": -21.7, "r²SCAN-D4": -22.0, "ωB97M(2)": -22.5, "CCSD(T)": -22.3}, "spread_across_methods_in_powers_of_ten": 1.9, "in_ωB97M-V": {"set_by": "the products' parting", "ΔH_kJ_per_mol": 523, "log10_of_the_prefactor_of_exp(−ΔH/RT)_per_s": 17.0}}}, "species": [{"species": "AlCl(NH2)2", "name": "diamidochloroaluminium", "formula": "H4AlClN2", "spin": "singlet", "starts_relaxed": {"by the learned potential": 32, "by DFT, until clearly higher": 3}, "in_PBE0-D3(BJ)": {"bonds_to_the_centre": [{"ligand": "Cl", "count": 1, "distances_Å": {"Al–Cl": 2.097}, "bond_order": 0.92, "relaxed_force_constant_N_per_m": 254, "ligand's_intrinsic_charge_e": -0.4}, {"ligand": "NH2", "count": 2, "distances_Å": {"Al–N": 1.757}, "bond_order": 0.9, "relaxed_force_constant_N_per_m": 410, "ligand's_intrinsic_charge_e": -0.41}], "angles_degrees": {"Cl–Al–N": [118], "N–Al–N": [123]}, "centre's_charge_e": {"intrinsic": 1.22, "Bader": 2.44}, "dipole_moment_D": 2.42, "highest_filled_level_eV": -7.34, "orbital_gap_eV": 6.61, "zero_point_energy_kJ_per_mol": 139.0, "entropy_at_298_K_J_per_mol_K": 327, "strongest_harmonic_infrared_bands_[cm⁻¹,km/mol]": [[349, 224], [377, 64], [805, 223], [905, 163], [1558, 87]], "atoms_Å": "Al 0.000 0.000 0.000; Cl -0.340 -1.831 -0.963; N 1.484 0.870 -0.359; H 1.759 1.753 0.036; H 2.183 0.540 -1.002; N -1.213 0.589 1.126; H -1.166 1.447 1.647; H -2.065 0.098 1.338"}}, {"species": "Al(NH2)2", "name": "diamidoaluminium", "formula": "H4AlN2", "spin": "doublet", "⟨S²⟩_in_ωB97M-V": 0.751, "starts_relaxed": {"by the learned potential": 32, "by DFT, until clearly higher": 3}, "in_PBE0-D3(BJ)": {"bonds_to_the_centre": [{"ligand": "NH2", "count": 2, "distances_Å": {"Al–N": 1.776}, "bond_order": 0.95, "relaxed_force_constant_N_per_m": 369, "ligand's_intrinsic_charge_e": -0.42}], "angles_degrees": {"N–Al–N": [119]}, "centre's_charge_e": {"intrinsic": 0.85, "Bader": 1.65}, "centre's_intrinsic_spin_population": 0.89, "dipole_moment_D": 0.72, "highest_filled_level_eV": -5.54, "orbital_gap_eV": 3.54, "zero_point_energy_kJ_per_mol": 131.0, "entropy_at_298_K_J_per_mol_K": 298, "strongest_harmonic_infrared_bands_[cm⁻¹,km/mol]": [[302, 230], [365, 75], [757, 118], [848, 138], [1548, 70]], "atoms_Å": "Al 0.000 0.000 0.000; N -0.392 -0.134 -1.727; H 0.275 -0.023 -2.472; H -1.305 -0.333 -2.107; N -1.299 -0.228 1.190; H -2.261 -0.435 0.974; H -1.173 -0.168 2.186"}}, {"species": "Cl", "name": "chlorine atom", "formula": "Cl", "smiles": "[Cl]", "spin": "doublet", "⟨S²⟩_in_ωB97M-V": 0.752}], "run_times": ["search over shapes, conformers and spins, with the learned potential OrbMol-v2, 2 runs (7 to 8 atoms): 27 to 40 s each on 4 vCPUs (AMD EPYC, Intel Xeon).", "PBE0-D3(BJ) relaxations and vibrations, in the DFT code, 3 runs (1 to 8 atoms): 5 to 132 s each on 4 vCPUs (AMD EPYC, Intel Xeon).", "single points in four functionals, with PBE0's charges and bond orders, in the DFT code, 3 runs (1 to 8 atoms): 7 to 41 s each on 4 vCPUs (AMD EPYC, Intel Xeon).", "CCSD(T) in a triple-zeta basis, and MP2 in a quadruple-zeta one, in the DFT code, 2 runs (7 to 8 atoms): 16 to 19 s each on 8 vCPUs (AMD EPYC).", "CCSD(T) in a triple-zeta basis, and MP2 in a quadruple-zeta one, in the DFT code (1 atoms): 4 s on 4 vCPUs (AMD EPYC).", "PBE0-D3(BJ) single points of the two unrelaxed fragments, in the DFT code (7 atoms): 6 s on 4 vCPUs (AMD EPYC)."]}